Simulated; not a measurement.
{"formula": "C9H16O4", "space_group": "C2/c", "property": "band gap", "method": {"name": "HSE06, without phonons or spin–orbit coupling, but for the values that name the coupling", "program": "dft", "known_error": "In our tests on crystals of molecules or rare-gas atoms, HSE06's gap was 2 to 4.6 eV narrower than our G₀W₀'s and 3.8 narrower than one measured band gap, though 0.3 above one edge of absorption."}, "notes": ["HSE06's band edges were sought on its k-mesh, at points where the ground state's bands lie at or near their edges, and where its own levels pointed to a narrower gap. So a place that symmetry doesn't fix is usually taken from those bands, and is only rough.", "Coordinates of k are in the reciprocal axes of the conventional cell."], "structure": {"cell": {"a": 22.566, "b": 4.595, "c": 9.306, "beta": 112.2}, "sites": [["C", "4e", 0, 0.1922, 0.25], ["C", "8f", 0.049, 0.0062, 0.2159], ["C", "8f", 0.0983, 0.1783, 0.1756], ["C", "8f", 0.1474, 0.0254, 0.6541], ["C", "8f", 0.1925, 0.108, 0.0898], ["H", "8f", 0.0246, 0.3366, 0.3487], ["H", "8f", 0.0239, 0.1428, 0.6198], ["H", "8f", 0.0737, 0.1339, 0.8161], ["H", "8f", 0.0746, 0.3046, 0.0694], ["H", "8f", 0.1223, 0.3362, 0.2674], ["H", "8f", 0.1237, 0.2023, 0.5734], ["H", "8f", 0.1756, 0.1356, 0.7621], ["H", "8f", 0.2296, 0.4659, 0.9429], ["O", "8f", 0.1817, 0.3382, 0.0166], ["O", "8f", 0.2435, 0.052, 0.6123]], "relaxed_in": "r²SCAN+rVV10", "starting_structure": "a measured one from the Crystallography Open Database"}, "values": {"band_gap_eV": 6.97, "gap_type": "indirect", "valence_top_at": "near k = (0, 0.5, 0)", "conduction_bottom_at": "near k = (1, 0.38, 0)", "least_direct_gap_eV": 7.0, "least_direct_gap_at": "near k = (0, 0.44, 0)", "band_gap_with_spin_orbit_eV": 6.97}, "ground_state": {"method": "r²SCAN+rVV10", "program": "dft", "energy_above_hull_meV_per_atom": 82, "band_gap_eV": 5.66, "magnetic_order": "none"}, "notes_on_the_results": {"notes": ["At their nearest, the two edges' k-points lie 0.17 Å⁻¹ apart.", "Spin–orbit coupling doesn't change the gap in r²SCAN on this structure, and so is taken not to change HSE06's.", "The remaining notes are on the crystal's structure and ground state.", "Its volume ends 7% smaller than in the measured structure from which it began. The calculation leaves out thermal and zero-point expansion."]}, "run_times": {"this_property": ["HSE06 single point with band energies (58 atoms, 15 k-points, bands at 8 k-points): 30 s on 16 vCPUs (Intel Xeon).", "r²SCAN single point, 2 runs (58 atoms): 5 s (24 k-points) and 15 s (96 k-points) on 16 vCPUs (Intel Xeon).", "r²SCAN single point with band energies, 2 runs (58 atoms, 24 k-points): 10 s (bands at 17 k-points) and 17 s (bands at 76 k-points) on 16 vCPUs (Intel Xeon).", "r²SCAN+SOC single point with band energies (58 atoms, 24 k-points, with a search for the band edges over many further k-points): 37 s on 16 vCPUs (Intel Xeon).", "Together these used 30 vCPU-minutes.", "Of these, the runs added for a study of the band edges with spin–orbit coupling (methods run: r²SCAN, r²SCAN+SOC) used 22 vCPU-minutes.", "A calculation may also rest on runs that weren't added for it."]}}